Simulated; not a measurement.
{"formula": "Pr3Si2O8Cl", "space_group": "C2/c", "property": "refractive index and optical absorption", "method": {"name": "r²SCAN by independent particles, moved to HSE06's gap, without excitons, local fields, phonons or spin–orbit coupling", "program": "our DFT code"}, "notes": ["The 4f electrons of Pr are held in the core, so every transition from or to them is missing, and the real crystal can absorb light below these onsets.", "The onsets share the error of HSE06's gap. In our tests on 19 crystals other than halides to which it gave over 6 eV, HSE06 missed the measured gap, mostly an edge of absorption, by 0.65 eV on average, and was usually too narrow.", "The remaining notes are on the crystal's structure and ground state.", "Pr is calculated as trivalent, with its 4f electrons held in the core, so their moment and levels are left out. Its PAW file is pslibrary's, regenerated with an added f projector that was set by agreement with VASP.", "Pr's filled 4f level can really lie above the anions' bands, and narrow the gap greatly.", "The gap in r²SCAN is usually too narrow, unless a real 4f level lies inside it."], "structure": {"cell": {"a": 14.268, "b": 6.477, "c": 8.834, "beta": 98.27}, "sites": [["Pr", "4e", 0, 0.071, 0.25], ["Pr", "8f", 0.1862, 0.3943, 0.672], ["Si", "8f", 0.1584, 0.0538, 0.0264], ["O", "8f", 0.0778, 0.1242, 0.5342], ["O", "8f", 0.1459, 0.2358, 0.1469], ["O", "8f", 0.1541, 0.1136, 0.8476], ["O", "8f", 0.239, 0.4416, 0.4192], ["Cl", "4e", 0, 0.5228, 0.25]], "relaxed_in": "r²SCAN", "starting_structure": "a calculated one from the Materials Project"}, "values": {"refractive_index_at_long_wavelengths": 1.84, "electronic_permittivity": 3.38, "refractive_index_at_589_nm": 1.86, "refractive_index_at_589_nm_by_polarisation": {"at 40° from c": 1.85, "along b": 1.86, "at 32° from a": 1.88}, "birefringence_at_long_wavelengths": 0.027, "birefringence_at_589_nm": 0.029, "abbe_number": 53, "onset_of_direct_absorption_at_1_per_μm_eV": 7.07, "onset_above_band_gap_eV": 0.3, "onset_of_direct_absorption_at_10_per_μm_eV": 7.39, "direct_absorption_at_589_nm_per_μm": 0, "efficiency_of_an_ideal_solar_cell_0.5_μm_thick_by_direct_absorption_percent": 0.0}, "ground_state": {"method": "r²SCAN", "program": "our DFT code", "energy_above_hull_meV_per_atom": 0, "magnetic_order_without_4f_moments": "none"}, "notes_on_the_results": {"notes": ["Every transition is moved up by 1.03 eV, which makes the least direct gap 6.77 eV, as in HSE06. That is also its band gap.", "The transition across r²SCAN's least direct gap, at Γ, is forbidden or nearly so: its Kane energy 2|p|²/m is under 0.01 eV. The first transition at that point whose mean Kane energy is 1 eV or more lies 0.63 eV higher.", "Direct absorption that is under 1 per μm, but can still matter in a thick piece, begins at the least direct gap of 6.77 eV.", "Some polarisation reaches 1 per μm at 7.01 eV, and at 7.25 eV all of them do, a spread of 0.24 eV. The first polarisation lies along b and the last at 13° from c, 90° apart.", "Up to 14 eV, the mean ε₂, smoothed, has a peak of 6.2 at 9.5 eV."], "on_the_method": {"known_error": "We have no test with 4f electrons held in the core, and in our tests on 54 other crystals with direct gaps over 1.2 eV, it missed the refractive index measured below the gap by 3% on average."}}, "run_times": {"this_property": ["Our DFT code, HSE06 single point with band energies (28 atoms, 18 k-points, bands at 5 k-points): 4.2 min on 16 vCPUs (AMD EPYC).", "Our DFT code, r²SCAN single point with independent-particle optics, 2 runs (28 atoms, 50 k-points): 15 s (1 k-point for the optics, 89 empty bands) and 3.4 min (122 empty bands) on 16 vCPUs (AMD EPYC).", "Together these used 2.1 vCPU-hours."]}}